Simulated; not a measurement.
{"formula": "Zr6As2S", "space_group": "C2/m", "property": "electric field gradients and quadrupole couplings", "method": {"name": "r²SCAN", "program": "dft", "known_error": "In our tests on 74 crystals, 83 quadrupole couplings of various elements lay typically 10% from the measured ones, and within 25% four times in five, though small ones can be far off."}, "notes": ["The gradients are for atoms at rest. Vzz is the tensor's principal value of largest size. A coupling is the size of eQVzz/h, for the isotope's tabulated quadrupole moment Q (Stone, IAEA, INDC(NDS)-0833, 2021). A site's number counts its element's sites in the structure's order."], "caution": "Some of these results are doubtful; see the notes after them.", "structure": {"cell": {"a": 11.27, "b": 3.695, "c": 8.679, "beta": 90.68}, "sites": [["Zr", "4i", 0.058, 0, 0.7218], ["Zr", "4i", 0.3537, 0, 0.9438], ["Zr", "4i", 0.3584, 0, 0.558], ["As", "4i", 0.2544, 0, 0.2551], ["S", "2a", 0, 0, 0]], "relaxed_in": "r²SCAN", "starting_structure": "a calculated one from the Alexandria database"}, "values": {"sites": {"Zr1": {"Vzz_1e21_V_per_m2": 7.14, "asymmetry": 0.08, "isotope": "91Zr", "quadrupole_coupling_size_MHz": 30.4, "highest_NQR_line_MHz": 9.11}, "Zr2": {"Vzz_1e21_V_per_m2": -2.94, "asymmetry": 0.1, "isotope": "91Zr", "quadrupole_coupling_size_MHz": 12.5, "highest_NQR_line_MHz": 3.75}, "Zr3": {"Vzz_1e21_V_per_m2": 3.32, "asymmetry": 0.76, "isotope": "91Zr", "quadrupole_coupling_size_MHz": 14.1, "highest_NQR_line_MHz": 3.89}, "As": {"Vzz_1e21_V_per_m2": -4.41, "asymmetry": 0.89, "Vzz_axis": "along b", "isotope": "75As", "quadrupole_coupling_size_MHz": 33.1, "highest_NQR_line_MHz": 18.6}, "S": {"Vzz_1e21_V_per_m2": 1.61, "asymmetry": 0.47, "isotope": "33S", "quadrupole_coupling_size_MHz": 2.7, "highest_NQR_line_MHz": 1.4}}}, "ground_state": {"method": "r²SCAN", "program": "dft", "energy_above_hull_meV_per_atom": 41, "magnetic_order": "none"}, "notes_on_the_results": {"notes": ["By Löwdin's projections, As's p orbital along the axis of Vzz holds 1.29 electrons, and the two across it 1.28 each on average. These counts move charge from anions to cations, so they compare only between sites with like neighbours, and to about 0.03 electron. In our tests an imbalance of under 0.2 electron followed the gradient poorly.", "At Zr1, Zr2, Zr3 and S, a coarser mesh of k-points may change the gradient by up to a quarter, or by 0.04 × 10²¹ V/m² where it is small.", "Where the asymmetry is near 1, Vzz's sign and axis say little."]}, "run_times": {"this_property": ["r²SCAN single point with electric field gradients, 2 runs (9 atoms): 16 s (960 k-points) and 28 s (2,304 k-points) on 16 vCPUs (AMD EPYC).", "r²SCAN single point (9 atoms, 588 k-points): 16 s on 16 vCPUs (AMD EPYC).", "Together these used 16 vCPU-minutes."]}}